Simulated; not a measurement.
{"series": "CH3N(CH3)CH2C(CH3)O* → CH3N(CH3)CHC(CH3)O* + H*, on the clean faces of conductors", "what_changes": "the face", "about": "These values are gathered from the members' own records, and the series may have further members that aren't given here. A pair of members is compared in the methods that have both. The methods disagree on it if two put it in opposite orders, each by more than any stated margin, and it's otherwise too close to tell if one is within that margin. Signs are counted likewise. A percentage is null where the mean size is within the margin. Agreement between methods doesn't show that they're right.", "quantities": [{"quantity": "the reaction's energy, in eV", "methods_and_checks": ["Plane-wave PAW DFT. rev-vdW-DF2 made the structures and vibrations, from starts that learned potentials proposed, and r²SCAN+rVV10, optB88-vdW and RPBE are single points on those structures. optB88-vdW is close kin to rev-vdW-DF2, so their agreement shows little, and RPBE has no dispersion, so it binds large fragments too weakly. A star marks what is adsorbed. Each fragment is alone in its cell on a clean face, where a film that grows is crowded and rough. Energies are electronic, with no zero-point energy unless they say so. Against 9 binding energies of H, O and small molecules on Ru, Rh and Ir, derived from measurements, the mean absolute error was 0.33 eV (29% of the mean size) in rev-vdW-DF2, 0.49 (43%) in r²SCAN+rVV10, 0.33 (29%) in optB88-vdW and 0.29 (25%) in RPBE. In rev-vdW-DF2, all of them were too strong. RPBE's error is mostly that of NH₃ and two alkanes, which it binds too weakly or not at all. In rev-vdW-DF2, 7 differences between them of over 0.2 eV (0.61 on average) were 25% off, and 100% had the right sign. So rev-vdW-DF2 missed our pass mark (0.2 eV and 25%, with differences under 50% off and 85% right in sign). Trends between faces are barely tested. No measured case had a halogen, a precursor or a large ligand, or was on Mo or a compound."], "members": [{"member": "δ-Ni₂Si(100)", "rev-vdW-DF2": -0.02, "r²SCAN+rVV10": -0.03, "optB88-vdW": 0.04, "RPBE": 0.18}, {"member": "η₂-CuAl(001)", "rev-vdW-DF2": 0.25, "r²SCAN+rVV10": 0.24, "optB88-vdW": 0.25, "RPBE": 0.2}], "agreement": {"margin": 0.05, "all methods but RPBE": {"on_each_member's_sign": {"agree": 1, "disagree": 0, "too_close_to_tell": 1}, "on_each_pair's_order": {"agree": 1, "disagree": 0}}, "all methods": {"on_each_member's_sign": {"agree": 1, "disagree": 0, "too_close_to_tell": 1}, "on_each_pair's_order": {"agree": 0, "disagree": 0, "too_close_to_tell": 1}}, "r²SCAN+rVV10 against rev-vdW-DF2": {"on_each_member's_sign": {"agree": 1, "disagree": 0, "too_close_to_tell": 1}, "on_each_pair's_order": {"agree": 1, "disagree": 0}, "mean_difference": -0.01, "mean_absolute_difference_as_percent_of_the_mean_size": 7.4, "mean_absolute_difference_in_changes_between_members_as_percent_of_their_mean_size": 0.0}, "optB88-vdW against rev-vdW-DF2": {"on_each_member's_sign": {"agree": 1, "disagree": 0, "too_close_to_tell": 1}, "on_each_pair's_order": {"agree": 1, "disagree": 0}, "mean_difference": 0.03, "mean_absolute_difference_as_percent_of_the_mean_size": 22.2, "mean_absolute_difference_in_changes_between_members_as_percent_of_their_mean_size": 22.2}, "RPBE against rev-vdW-DF2": {"on_each_member's_sign": {"agree": 1, "disagree": 0, "too_close_to_tell": 1}, "on_each_pair's_order": {"agree": 0, "disagree": 0, "too_close_to_tell": 1}, "mean_difference": 0.075, "mean_absolute_difference_as_percent_of_the_mean_size": 92.6, "mean_absolute_difference_in_changes_between_members_as_percent_of_their_mean_size": 92.6}}}, {"quantity": "the barrier, as the rise from the reactants to the highest of them, the top and the products, in eV", "methods_and_checks": ["Plane-wave PAW DFT. rev-vdW-DF2 made the structures and vibrations, from starts that learned potentials proposed, and r²SCAN+rVV10, optB88-vdW and RPBE are single points on those structures. optB88-vdW is close kin to rev-vdW-DF2, so their agreement shows little, and RPBE has no dispersion, so it binds large fragments too weakly. A star marks what is adsorbed. Each fragment is alone in its cell on a clean face, where a film that grows is crowded and rough. Energies are electronic, with no zero-point energy unless they say so. Against 15 barriers of small molecules on Ru, Rh, Ir and NiAl, derived from measurements (three are those of functionals that match molecular beams, one of them RPBE), the mean absolute error was 0.41 eV (46% of the mean size) in rev-vdW-DF2, 0.50 (55%) in r²SCAN+rVV10, 0.35 (39%) in optB88-vdW and 0.16 (18%) in RPBE. On average rev-vdW-DF2 put the 7 from the gas 0.56 eV (77%) too low, the 5 splittings on the surface 0.29 eV (31%) too low and the 3 recombinations 0.28 eV (22%) too high. In rev-vdW-DF2, 29 differences between them of over 0.2 eV (0.87 on average) were 58% off, and 86% had the right sign. So rev-vdW-DF2 missed our pass mark (0.2 eV and 25%, with differences under 50% off and 85% right in sign). RPBE met it. Trends between faces are barely tested. No measured case had a halogen, a precursor or a large ligand, or was on Mo or a silicide."], "members": [{"member": "δ-Ni₂Si(100)", "rev-vdW-DF2": 0.86, "r²SCAN+rVV10": 0.91, "optB88-vdW": 0.9, "RPBE": 0.91}, {"member": "η₂-CuAl(001)", "rev-vdW-DF2": 1.28, "r²SCAN+rVV10": 1.27, "optB88-vdW": 1.37, "RPBE": 1.21}], "agreement": {"margin": 0.05, "all methods but RPBE": {"on_each_member's_sign": {"agree": 2, "disagree": 0}, "on_each_pair's_order": {"agree": 1, "disagree": 0}}, "all methods": {"on_each_member's_sign": {"agree": 2, "disagree": 0}, "on_each_pair's_order": {"agree": 1, "disagree": 0}}, "r²SCAN+rVV10 against rev-vdW-DF2": {"on_each_member's_sign": {"agree": 2, "disagree": 0}, "on_each_pair's_order": {"agree": 1, "disagree": 0}, "mean_difference": 0.02, "mean_absolute_difference_as_percent_of_the_mean_size": 2.8, "mean_absolute_difference_in_changes_between_members_as_percent_of_their_mean_size": 14.3}, "optB88-vdW against rev-vdW-DF2": {"on_each_member's_sign": {"agree": 2, "disagree": 0}, "on_each_pair's_order": {"agree": 1, "disagree": 0}, "mean_difference": 0.065, "mean_absolute_difference_as_percent_of_the_mean_size": 6.1, "mean_absolute_difference_in_changes_between_members_as_percent_of_their_mean_size": 11.9}, "RPBE against rev-vdW-DF2": {"on_each_member's_sign": {"agree": 2, "disagree": 0}, "on_each_pair's_order": {"agree": 1, "disagree": 0}, "mean_difference": -0.01, "mean_absolute_difference_as_percent_of_the_mean_size": 5.6, "mean_absolute_difference_in_changes_between_members_as_percent_of_their_mean_size": 28.6}}}]}